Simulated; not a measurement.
{"formula": "Pt3Al", "space_group": "I4/mcm", "property": "surface energy and work function", "of": {"face": "(0 0 1)", "terminations": ["PtAl, with 2 Pt at 1.97 Å beneath it as cut", "2 Pt, with PtAl at 1.97 Å beneath it as cut"]}, "method": {"name": "r²SCAN on a slab", "program": "dft", "known_error": "In our r²SCAN tests, work functions were 0.2 eV too low on average and up to 0.7 (37 faces of 16 crystals), and five elements' mean surface energies within 21% of measurement; compounds' are untested."}, "notes": ["The surface stress is rough: in our test on one face of a metal, it went from 0.8 to 1.9 N/m with the mesh and the thickness.", "The cut breaks 26.8 Pt–Al (2.55 to 2.99 Å) and 26.8 Pt–Pt (2.78 Å) bonds per nm², for the two new faces together.", "The slab's two sides differ, so its energy and stress are their means, and any pair of numbers is in the order of the terminations.", "The slab is bare and stoichiometric. A learned potential (PET-OMat) chose its cut and starting positions, from which r²SCAN relaxed it, with its middle held. A reconstruction may have been missed, and no other thickness was tried.", "The values leave out spin–orbit coupling."], "values": {"mean_surface_energy_J_per_m2": 2.07, "work_function_eV": [4.96, 5.14], "mean_tensile_surface_stress_averaged_over_directions_N_per_m": 2.9, "outer_atoms_move_out_from_slab_middle_A": [{"Pt": -0.03, "Al": -0.17}, {"Pt": -0.03}]}, "structure": {"cell": {"a": 5.469, "c": 7.894}, "sites": [["Pt", "4a", 0, 0, 0.25], ["Pt", "8h", 0.209, 0.709, 0], ["Al", "4b", 0, 0.5, 0.25]], "relaxed_in": "r²SCAN", "starting_structure": "a calculated one from the Materials Project", "slab": {"atoms": 24, "thickness_A": 11.8, "surface_cell": {"a": 5.47, "b": 5.47, "gamma": 90.0}}}, "ground_state": {"method": "r²SCAN", "program": "dft", "energy_above_hull_meV_per_atom": 0, "magnetic_order": "none"}, "notes_on_the_results": {"notes": ["Another cut of this face gives 2.27 J/m²."]}, "run_times": {"this_property": ["The learned potential PET-OMat, first guess at the structure, which DFT may not use (8 atoms): 8 s on 4 vCPUs (Intel Xeon).", "The learned potential PET-OMat, screening and relaxations of candidate slabs, 3 runs (at most 112 atoms): from 24 s (1 face) to 2.3 min (12 faces) on 16 vCPUs, summing to 3.4 min.", "r²SCAN relaxation in a fixed cell, 5 runs (24 atoms, 49 k-points, cell with vacuum): from 55 s (5 steps) to 2.5 min (7 steps) on 16 vCPUs (AMD EPYC), summing to 8.1 min.", "r²SCAN single point, 5 runs (24 atoms, 100 k-points, cell with vacuum): 19 to 63 s each on 16 vCPUs, summing to 3.4 min.", "r²SCAN single point, 3 runs (8 atoms): from 96 s (1,700 k-points) to 2.5 min (1,500 k-points) on 4 vCPUs (Intel Xeon), summing to 6.1 min.", "Together these used 4.4 vCPU-hours.", "These runs were for 5 cuts of its faces together."]}}